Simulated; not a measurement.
{"formula": "FrSc(CO3)2", "space_group": "C2/c", "property": "refractive index and optical absorption", "method": {"name": "r²SCAN by independent particles, moved to HSE06's gap, without excitons, local fields, phonons or spin–orbit coupling", "program": "dft", "known_error": "In our tests on 54 crystals with direct gaps over 1.2 eV, it missed the refractive index measured below the gap by 3% on average, while Abbe numbers were about a quarter too high, and absorption near the edge was often only half the measured."}, "notes": ["Local fields, which are strong in a molecule or a molecular ion, would lower the index most along its bonds, and can halve the birefringence, though they hardly changed a carbonate's.", "Coordinates of k are in the reciprocal axes of the conventional cell.", "The remaining notes are on the crystal's structure and ground state.", "Nearly all the compounds of Fr from which the hull is built are copies of like elements' compounds, so a missing competing phase is likelier than usual.", "The gap in r²SCAN is typically 20 to 30% too narrow, by our tests."], "structure": {"cell": {"a": 8.94, "b": 9.362, "c": 7.86, "beta": 115.32}, "sites": [["Fr", "4e", 0, 0.1154, 0.25], ["Sc", "4e", 0, 0.6499, 0.25], ["C", "8f", 0.2085, 0.3857, 0.1976], ["O", "8f", 0.0981, 0.3477, 0.0365], ["O", "8f", 0.1557, 0.1848, 0.7235], ["O", "8f", 0.1837, 0.4922, 0.2851]], "relaxed_in": "r²SCAN", "starting_structure": "a guess, made by putting other elements into another crystal's structure, with its cell estimated from like compounds, by learned potentials and a fit to DFT's volumes"}, "values": {"refractive_index_at_long_wavelengths": 1.68, "electronic_permittivity": 2.83, "refractive_index_at_589_nm": 1.7, "refractive_index_at_589_nm_by_polarisation": {"at 29° from a": 1.65, "along b": 1.69, "at 54° from c": 1.76}, "birefringence_at_long_wavelengths": 0.1, "birefringence_at_589_nm": 0.106, "abbe_number": 49, "onset_of_direct_absorption_at_1_per_μm_eV": 5.93, "onset_above_band_gap_eV": 0.56, "onset_of_direct_absorption_at_10_per_μm_eV": 6.57, "direct_absorption_at_589_nm_per_μm": 0, "efficiency_of_an_ideal_solar_cell_0.5_μm_thick_by_direct_absorption_percent": 0.0}, "ground_state": {"method": "r²SCAN", "program": "dft", "energy_above_hull_meV_per_atom": 0, "magnetic_order": "none"}, "notes_on_the_results": {"notes": ["Every transition is moved up by 1.40 eV, which makes the least direct gap 5.68 eV, as in HSE06. The band gap in HSE06 is 5.37 eV, and without phonons nothing is absorbed between the two.", "The transition across r²SCAN's least direct gap, at the zone-boundary point k = (0, 1, 0), is forbidden or nearly so: its Kane energy 2|p|²/m is under 0.01 eV. The first transition at that point whose mean Kane energy is 1 eV or more lies 1.01 eV higher.", "The polarisations' onsets lie close together: their spread, from where one reaches 1 per μm to where all do, is 0.05 eV.", "Up to 13 eV, the mean ε₂, smoothed by 0.1 eV, has peaks of 2.6 at 7.3 eV, 2.5 at 9.4 eV and 1.9 at 10.5 eV.", "The onsets share the error of HSE06's gap. In our tests on crystals other than halides to which it gave 4 to 6 eV, HSE06 missed 14 measured band gaps by 0.4 eV on average, nearly always too narrow, and 28 edges of absorption by as much, either way."]}, "run_times": {"this_property": ["HSE06 single point with band energies (20 atoms, 18 k-points, bands at 4 k-points): 26 s on 16 vCPUs (Intel Xeon).", "r²SCAN single point with independent-particle optics, 2 runs (20 atoms, 63 k-points): 62 s (1 k-point for the optics, 46 empty bands) and 20 min (73 empty bands, k·p interpolation between the k-points) on 4 vCPUs (Intel Xeon).", "Together these used 89 vCPU-minutes."]}}